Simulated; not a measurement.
{"formula": "Na14Mn2O9", "space_group": "P-3", "property": "relaxed structure and formation energy", "method": {"name": "r²SCAN+U (U = 1.7 eV on Mn)", "program": "dft", "known_error": "On oxides and halides with a U in our tests, it missed measured formation enthalpies by 0.03 eV per atom and volumes by 1% on average. Its competing phases and elements may have used any of our builds. Put on one zero, their energies agreed within 0.13 meV per atom in nine of ten, but about one magnetic run in fifty ended in another state."}, "notes": ["A learned potential took the relaxation's first steps, and DFT finished it. No distortion of lower symmetry was looked for, except any that an order of spins or orbitals brings, so the crystal may be unstable against one.", "The hull is built from a list of measured and predicted phases of these elements, in the same method. Most of those were relaxed by a learned potential and then loosely by DFT, which in a few left the potential's cell as it was.", "The energies of the metals with a U, and of O₂, F₂ and Cl₂, each have a shift that is fitted to measured formation enthalpies.", "A label such as Na1 counts that element's sites, in the structure's order.", "The formation energy is relative to bcc Na, Mn's fitted energy and O₂'s fitted energy.", "Our list of phases has no other structure of this formula, so none was compared.", "In our tests on oxides of divalent Mn or Ni, the gap in r²SCAN with a U was mostly too narrow, by up to 1.8 eV.", "r²SCAN+U can choose the wrong magnetic order, or give one to a crystal that really has none."], "structure": {"cell": {"a": 6.625, "c": 9.287}, "sites": [["Na", "2c", 0, 0, 0.2522], ["Na", "6g", 0.0398, 0.36, 0.0912], ["Na", "6g", 0.0663, 0.6901, 0.4088], ["Mn", "2d", "1/3", "2/3", 0.7379], ["O", "1a", 0, 0, 0], ["O", "2d", "1/3", "2/3", 0.9615], ["O", "6g", 0.0525, 0.6953, 0.6625]], "relaxed_in": "r²SCAN+U (U = 1.7 eV on Mn)", "before_relaxation": {"source": "a measured one from the Crystallography Open Database", "space_group": "P-3", "cell": {"a": 6.669, "c": 9.353}, "sites": [["Na", "2c", 0, 0, 0.2517], ["Na", "6g", 0.0416, 0.3607, 0.0911], ["Na", "6g", 0.0673, 0.6912, 0.4089], ["Mn", "2d", "1/3", "2/3", 0.7382], ["O", "1a", 0, 0, 0], ["O", "2d", "1/3", "2/3", 0.9611], ["O", "6g", 0.0531, 0.6941, 0.6629]]}}, "values": {"formation_energy_eV_per_atom": -1.527, "energy_above_hull_meV_per_atom": 0, "band_gap_eV": 1.15, "gap_is_direct": true, "least_direct_gap_eV": 1.15, "density_g_per_cm3": 2.71, "volume_Å3_per_atom": 14.12, "magnetic_order": "ferromagnetic", "kind_of_order_is_decided_in_this_method": true, "net_moment_μB_per_formula_unit": 10.0, "dimensions_of_bonding": 3, "is_polar": false, "nearest_neighbours_Å": {"Mn–O": 2.08, "Na–O": 2.3}, "neighbours": {"Na1 and Na3": "4 O at 2.30 to 2.41 Å [NaO₄, with angles of 91 to 134°]", "Na2": "4 O at 2.33 to 2.44 Å [NaO₄, with angles of 91 to 133°]", "Mn": "4 O at 2.08 Å [MnO₄ tetrahedron]", "O1": "8 Na (2 at 2.34 and 6 at 2.42 Å)", "O2 and O3": "1 Mn at 2.08 Å and 6 Na at 2.30 to 2.44 Å"}, "shortest_distances_of_other_pairs_Å": {"Na–Na": 2.71, "Na–Mn": 2.86}, "lowest_mixture_of_other_formulas": [{"formula": "Na2O", "space_group": "Fm-3m", "share_of_atoms": 0.6, "formation_energy_eV_per_atom": -1.406, "structure_is_from": "the Materials Project"}, {"formula": "Na2MnO2", "space_group": "C2/c", "share_of_atoms": 0.4, "formation_energy_eV_per_atom": -1.68, "structure_is_from": "the Materials Project"}], "energy_above_that_mixture_meV_per_atom": -12}, "measured": ["Measured at an unlisted temperature: a = 6.669 Å and c = 9.353 Å (Brachtel and Hoppe, Zeitschrift für anorganische und allgemeine Chemie 438, 97, 1978; COD 1527181). The relaxed volume is 2.0% smaller. In the measured cell, the relaxed fractional coordinates put every atom within 0.02 Å of its measured place.", "Measured: volume 14.41 Å³/atom (diffraction)."], "notes_on_the_results": {"notes": ["Through its 4 O, Na1 shares edges with 6 Na, and corners with 10 Na (Na–O–Na 111 to 180°) and 3 Mn. Through its 4 O, Na2 shares edges with 4 Na and 1 Mn, and corners with 14 Na (Na–O–Na 95 to 180°) and 1 Mn. Through its 4 O, Na3 shares edges with 4 Na and 1 Mn, and corners with 12 Na (Na–O–Na 87 to 168°) and 2 Mn. Through its 4 O, Mn shares edges with 6 Na, and corners with 12 Na.", "The relaxed crystal is itself among the listed phases, and the Materials Project or the COD lists a sample in its space group.", "Occupations of the d shells' natural orbitals, out of 1 for each spin, with U = 1.7 eV on Mn: Mn, majority 1.00 × 2, 0.99 × 2, 0.98 and minority 0.09 × 3, 0.05 × 2.", "The band gap is direct, at Γ. Both edges of the gap belong to the majority spin. The valence bands are as high at a point near k = (0.15, 0.05, 0), to within 0.01 eV. Here k is in the reciprocal axes of the conventional cell."]}, "run_times": {"relaxation_and_ground_state": ["The learned potential PET-OMat, first guess at the structure, which DFT may not use (25 atoms): 8 s on 4 vCPUs (AMD EPYC).", "r²SCAN+U single point, 3 runs (25 atoms, 24 k-points, spin-polarised): from 13 s to 19 s (both of those: light settings) on 4 vCPUs (AMD EPYC), summing to 47 s.", "r²SCAN+U single point, 12 runs (spin-polarised): from 8 s (50 atoms, 12 k-points, light settings) to 2.1 min (100 atoms, 36 k-points) on 16 vCPUs (AMD EPYC), summing to 5.2 min.", "r²SCAN+U relaxation (25 atoms, 24 k-points, spin-polarised, 5 steps): 14 s on 16 vCPUs (AMD EPYC).", "r²SCAN+U single point with band energies, 2 runs (25 atoms, 144 k-points, spin-polarised): 18 s (bands at 39 k-points) and 20 s (bands at 19 k-points) on 16 vCPUs (AMD EPYC).", "Together these used 1.7 vCPU-hours."]}}